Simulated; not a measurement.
{"formula": "MgGaMoO4", "space_group": "Imma", "property": "surface energy and band edges", "of": {"face": "(0 1 1)", "terminations": ["Mg, with Ga at 0.64 Å beneath it as cut", "Ga, with 4 O at 0.59 Å beneath it as cut"]}, "method": {"name": "r²SCAN+U (U = 2.7 eV on Mo) on a slab, with HSE06 for the band edges that are marked so", "program": "dft"}, "notes": ["The cut breaks 9.7 Mg–O (2.08 to 2.11 Å) and 6.4 Ga–O (1.88 Å) bonds per nm², for the two new faces together.", "The slab's two sides differ, so its energy and stress are their means, and any pair of numbers is in the order of the terminations.", "With a U, the d or f electrons at a face may have several states, and no other was sought.", "The slab is bare and stoichiometric. A learned potential (PET-OMat) chose its cut and starting positions, from which r²SCAN+U relaxed it, with its middle held.", "The remaining notes are on the crystal's structure and ground state.", "The gap in r²SCAN+U may be too narrow, but a U on Mo or W can also open a gap in a crystal that is really a metal.", "r²SCAN+U can choose the wrong magnetic order, or give one to a crystal that really has none."], "caution": "Some of these results are doubtful; see the notes after them.", "values": {"mean_surface_energy_J_per_m2": null, "ionisation_energy_eV": null, "electron_affinity_eV": null}, "structure": {"cell": {"a": 5.904, "b": 6.056, "c": 8.593}, "sites": [["Mg", "4a", 0, 0, 0], ["Ga", "4e", 0, 0.25, 0.62], ["Mo", "4c", 0.25, 0.25, 0.25], ["O", "8h", 0, 0.004, 0.7541], ["O", "8i", 0.2413, 0.25, 0.0038]], "relaxed_in": "r²SCAN+U (U = 2.7 eV on Mo)", "starting_structure": "a calculated one from the Alexandria database", "slab": {"atoms": 84, "thickness_A": 29.7, "surface_cell": {"a": 6.03, "b": 6.03, "gamma": 58.6}}}, "ground_state": {"method": "r²SCAN+U", "program": "dft", "energy_above_hull_meV_per_atom": 0, "magnetic_order": "antiferromagnetic"}, "notes_on_the_results": {"notes": ["Those differ slightly, which adds to the error of any difference between the runs, and can by itself fail a check.", "The slab, or the cell that it's set against, may not have kept the crystal's state of spins and orbitals, since the slab has under a quarter of that cell's gap. So its figures are unreliable, and none is given as a value.", "The remaining notes are on the crystal's structure and ground state.", "A U works against bonds between atoms of Mo or W, and favours moments in their place. In this crystal, atoms of Mo or W have moments, and their polyhedra share edges or faces. Not all such neighbours really bond. But if these do, their moments, their couplings and the gap may be false, and a form with shorter bonds may be more stable. An oxide may also seem much more stable than it is: of 36 with such moments, the U lowered the energy above the hull in 28, and by over 100 meV per atom in 11."], "on_the_method": {"known_error": "None applies, since it gives no value."}}, "run_times": {"this_property": ["The learned potential PET-OMat, first guess at the structure, which DFT may not use (28 atoms): 13 s on 4 vCPUs (AMD EPYC).", "The learned potential PET-OMat, screening and relaxations of candidate slabs, 4 runs: from 84 s (at most 96 atoms, 1 face) to 6.6 min (at most 96 atoms, 7 faces) on 16 vCPUs (AMD EPYC), summing to 16 min.", "r²SCAN+U single point, 26 runs (spin-polarised): from 8 s (28 atoms, 48 k-points) to 45 min (84 atoms, 45 k-points, cell with vacuum) on 16 vCPUs, summing to 2.0 h.", "r²SCAN+U single point, 3 runs (140 atoms, 45 k-points, spin-polarised, cell with vacuum): 11 to 30 min each on 32 vCPUs (Intel Xeon), summing to 71 min.", "r²SCAN+U relaxation in a fixed cell, 11 runs (spin-polarised, cell with vacuum): from 58 s (56 atoms, 9 k-points, 8 steps) to 46 min (140 atoms, 18 k-points, 5 steps) on 16 vCPUs, summing to 1.7 h.", "r²SCAN+U single point with band energies (140 atoms, 45 k-points, bands at 17 k-points, spin-polarised, cell with vacuum): 35 min on 32 vCPUs (Intel Xeon).", "r²SCAN+U single point with band energies (28 atoms, 24 k-points, bands at 1 k-point, spin-polarised): 13 s on 4 vCPUs (AMD EPYC).", "r²SCAN+U single point with band energies, 4 runs (spin-polarised, cell with vacuum): from 6.9 min (140 atoms, 15 k-points, bands at 18 k-points) to 12 min (140 atoms, 8 k-points, bands at 18 k-points) on 16 vCPUs, summing to 33 min.", "HSE06 single point with band energies (28 atoms, 24 k-points, bands at 1 k-point, spin-polarised): 30 s on 16 vCPUs (AMD EPYC).", "PBEsol+U single point (28 atoms, 15 k-points, spin-polarised): 12 s on 4 vCPUs (AMD EPYC).", "HSE06 single point, 6 runs (spin-polarised): from 29 s (28 atoms, 24 k-points) to 35 min (84 atoms, 6 k-points, cell with vacuum) on 16 vCPUs, summing to 65 min.", "r²SCAN+U single point (140 atoms, 8 k-points, spin-polarised, cell with vacuum): 18 min on 32 vCPUs (Intel Xeon).", "Together these used 156 vCPU-hours.", "These runs were for 5 cuts of its faces together."]}}